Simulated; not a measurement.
{"formula": "Sr2SnS3F2", "space_group": "Pnma", "property": "pair of antisites", "of": {"defect": "Sn and Sr on each other's sites", "ends_as": "another defect, in which an exchanged atom lies far from the site that it was given", "charge": 0}, "method": {"name": "r²SCAN supercell, relaxed in a fixed cell", "program": "dft", "known_error": "It wasn't checked against measurement; in our tests larger cells changed it by up to 0.52 eV, and may change it by more where the two atoms aren't neighbours or leave their sites."}, "notes": ["Two nearby atoms of unlike elements, from among Sn and Sr, were exchanged in a supercell of 128 atoms that repeats every 11.9 Å, and all atoms were relaxed in the fixed cell.", "Only the neutral defect was calculated, though in a crystal with a gap a charged one may cost less.", "The values leave out spin–orbit coupling.", "The remaining notes are on the crystal's structure and ground state.", "The gap in r²SCAN is typically 20 to 30% too narrow, by our tests."], "caution": "Some of these results are doubtful; see the notes after them.", "values": {"energy_to_exchange_two_nearby_atoms_eV": 3.92}, "structure": {"cell": {"a": 5.967, "b": 18.898, "c": 5.975}, "sites": [["Sr", "8d", 0.2469, 0.073, -0.0024], ["Sn", "4c", 0.343, 0.25, 0.5727], ["S", "4c", 0.2511, 0.25, -0.0238], ["S", "8d", 0.2571, 0.6326, -0.0137], ["F", "8d", 0.0008, 0.4997, 0.2525]], "relaxed_in": "r²SCAN", "starting_structure": "a measured one from the Crystallography Open Database"}, "ground_state": {"method": "r²SCAN", "program": "dft", "energy_above_hull_meV_per_atom": 0, "magnetic_order": "none"}, "notes_on_the_results": {"notes": ["The cheapest pair is Sn–Sr (4.24 Å), whose exchange takes 3.92 eV.", "The exchanged Sn ends 1.2 Å from the site that it was given, so the energy is that of what the swap turns into, and not of a plain pair of antisites. The distances that shorten by 0.4 Å or more, to under 3.6 Å, are 2 S–Sn from 3.30 to 2.44 Å, 1 S–Sr from 3.61 to 3.01 Å, 2 S–Sn from 3.15 to 2.59 Å, 1 S–Sn from 3.21 to 2.72 Å, 2 S–Sr from 3.89 to 3.40 Å, 1 Sn–Sn from 4.14 to 3.43 Å and 3 more, which may include new bonds. In all, 1 Sn, 1 Sr and 1 S move by 0.7 to 1.2 Å.", "The crystal's gap in r²SCAN is 2.53 eV, and the swap leaves 2.0 empty states in it, about 1.5 eV above the valence band. Further empty levels lie down to about 0.2 eV under the conduction band, and its filled levels lie up to about 0.3 eV above the valence band.", "A learned potential (PET-OMat) gave DFT its first guesses, and found no other low minimum by pushing the atoms around this pair, leaving aside any in which it goes back. Also relaxed: Sn–Sr (4.14 Å), 0.26 eV higher."]}, "run_times": {"this_property": ["The learned potential PET-OMat, relaxations of a supercell with an antisite pair (128 atoms, 2 defect positions): 1.9 min on 16 vCPUs (AMD EPYC).", "r²SCAN relaxation in a fixed cell, 3 runs (128 atoms, 3 k-points): from 79 s (6 steps) to 3.6 min (10 steps) on 16 vCPUs (Intel Xeon), summing to 6.6 min.", "r²SCAN single point, 6 runs: from 23 s (32 atoms, 48 k-points) to 2.6 min (128 atoms, 3 k-points, spin-polarised) on 16 vCPUs (Intel Xeon), summing to 9.7 min.", "r²SCAN single point (32 atoms, 12 k-points): 29 s on 4 vCPUs (Intel Xeon).", "Together these used 4.9 vCPU-hours.", "Its runs, timed or not, include those on the perfect crystal."]}}